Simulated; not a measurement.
{"series": "HfO2 with n Sr on cation sites and n Mo on cation sites, in a cell of 32 formula units, stress-free", "what_changes": "the number n", "about": "These values are gathered from the members' own records, and the series may have further members that aren't given here. A pair of members is compared in the methods that have both. The methods disagree on it if two put it in opposite orders, each by more than any stated margin, and it's otherwise too close to tell if one is within that margin. Signs are counted likewise. A percentage is null where the mean size is within the margin. Agreement between methods doesn't show that they're right.", "quantities": [{"quantity": "the monoclinic (P2₁/c) phase's energy over the polar phase's, in meV per formula unit", "methods_and_checks": ["DFT, from structures that the learned potential PET-MAD proposed. Each semilocal functional has its own relaxations, and any other method is a single point on those of r²SCAN+rVV10. The nearest checks against measurements follow, for r²SCAN+rVV10. The tetragonal phase's energy over the monoclinic's at 0 K, against the heats of that change in hot HfO2 and ZrO2: 28% too high on 2 values (mark 30%); the change is 98% off. This missed our marks. Whether the dopants with which one lab found a high remanent polarisation (Y, La, Sr, Ba, Nd, Sm and Er) favour polar over monoclinic HfO2, at 6.25%, more than those with a low one (Al, Ga, In, Mg, Co and Ni): 42 of 42 pairs go the right way. This met our marks. The order within either group wasn't tested. Which way HfO2's phases move with more Y, Sr, Ba, Mg or Ce, against experiment: 5 of 6 go the right way. This met our marks. The wrong one is Mg's."], "members": [{"member": "n = 0 (Hf32O64)", "r²SCAN+rVV10": -44.2, "r²SCAN": -61.7, "PBEsol": -60.8, "LDA": -49.6, "HSE06": -69.3, "RPA@r²SCAN": -45.1}, {"member": "n = 1 (Hf30SrMoO64)", "PBEsol": -50.3, "LDA": -40.2, "HSE06": -55.8}, {"member": "n = 2 (Hf28Sr2Mo2O64)", "r²SCAN+rVV10": -21.4, "r²SCAN": -37.0, "PBEsol": -38.4, "LDA": -27.5, "HSE06": -43.6}]}, {"quantity": "the tetragonal (P4₂/nmc) phase's energy over the polar phase's, in meV per formula unit", "methods_and_checks": ["DFT, from structures that the learned potential PET-MAD proposed. Each semilocal functional has its own relaxations, and any other method is a single point on those of r²SCAN+rVV10. The nearest checks against measurements follow, for r²SCAN+rVV10. The tetragonal phase's energy over the monoclinic's at 0 K, against the heats of that change in hot HfO2 and ZrO2: 28% too high on 2 values (mark 30%); the change is 98% off. This missed our marks. Whether the dopants with which one lab found a high remanent polarisation (Y, La, Sr, Ba, Nd, Sm and Er) favour polar over monoclinic HfO2, at 6.25%, more than those with a low one (Al, Ga, In, Mg, Co and Ni): 42 of 42 pairs go the right way. This met our marks. The order within either group wasn't tested. Which way HfO2's phases move with more Y, Sr, Ba, Mg or Ce, against experiment: 5 of 6 go the right way. This met our marks. The wrong one is Mg's."], "members": [{"member": "n = 0 (Hf32O64)", "r²SCAN+rVV10": 81.3, "r²SCAN": 82.7, "PBEsol": 75.3, "LDA": 68.3, "HSE06": 77.2, "RPA@r²SCAN": 74.4}, {"member": "n = 1 (Hf30SrMoO64)", "note": "Its own record lists a doubt. The cell that is listed as tetragonal is so only on average. It has distorted with the cell's own period, and only 60% of the Hf and Zr that could have eight bonds keep them. An undistorted tetragonal phase would lie higher. In r²SCAN, the tetragonal phase relaxed to a structure nearer to the polar phase.", "PBEsol": 37.0, "LDA": 35.3, "HSE06": 30.1}, {"member": "n = 2 (Hf28Sr2Mo2O64)", "note": "Its own record lists a doubt. The cell that is listed as tetragonal is so only on average. It has distorted with the cell's own period, and only 50% of the Hf and Zr that could have eight bonds keep them. An undistorted tetragonal phase would lie higher.", "r²SCAN+rVV10": -7.0, "r²SCAN": -7.9, "PBEsol": -5.8, "LDA": -4.4, "HSE06": -18.2}]}, {"quantity": "the polar phase's gap, in eV", "methods_and_checks": ["DFT, from structures that the learned potential PET-MAD proposed. Each semilocal functional has its own relaxations, and any other method is a single point on those of r²SCAN+rVV10. The gap counts a defect's level. The nearest checks against measurements follow. The HSE06 gap, against a film of Hf0.5Zr0.5O2: 6% too high on 1 value (mark 10%). This met our marks."], "members": [{"member": "n = 0 (Hf32O64)", "r²SCAN+rVV10": 4.98, "r²SCAN": 4.98, "PBEsol": 4.38, "LDA": 4.37, "HSE06": 6.14, "G₀W₀@r²SCAN": 6.47}, {"member": "n = 1 (Hf30SrMoO64)", "r²SCAN+rVV10": 2.01, "r²SCAN": 2.06, "PBEsol": 1.75, "LDA": 1.72, "HSE06": 2.99}, {"member": "n = 2 (Hf28Sr2Mo2O64)", "r²SCAN+rVV10": 2.15, "r²SCAN": 2.19, "PBEsol": 1.88, "LDA": 1.86, "HSE06": 3.14}], "agreement": {"margin": 0.03, "all methods": {"on_each_member's_sign": {"agree": 3, "disagree": 0}, "on_each_pair's_order": {"agree": 3, "disagree": 0}}, "r²SCAN against r²SCAN+rVV10": {"on_each_member's_sign": {"agree": 3, "disagree": 0}, "on_each_pair's_order": {"agree": 3, "disagree": 0}, "mean_difference": 0.03, "mean_absolute_difference_as_percent_of_the_mean_size": 1.0, "mean_absolute_difference_in_changes_between_members_as_percent_of_their_mean_size": 1.7}, "PBEsol against r²SCAN+rVV10": {"on_each_member's_sign": {"agree": 3, "disagree": 0}, "on_each_pair's_order": {"agree": 3, "disagree": 0}, "mean_difference": -0.377, "mean_absolute_difference_as_percent_of_the_mean_size": 12.4, "mean_absolute_difference_in_changes_between_members_as_percent_of_their_mean_size": 11.4}, "LDA against r²SCAN+rVV10": {"on_each_member's_sign": {"agree": 3, "disagree": 0}, "on_each_pair's_order": {"agree": 3, "disagree": 0}, "mean_difference": -0.397, "mean_absolute_difference_as_percent_of_the_mean_size": 13.0, "mean_absolute_difference_in_changes_between_members_as_percent_of_their_mean_size": 10.8}, "HSE06 against r²SCAN+rVV10": {"on_each_member's_sign": {"agree": 3, "disagree": 0}, "on_each_pair's_order": {"agree": 3, "disagree": 0}, "mean_difference": 1.04, "mean_absolute_difference_as_percent_of_the_mean_size": 34.2, "mean_absolute_difference_in_changes_between_members_as_percent_of_their_mean_size": 6.1}}}, {"quantity": "the barrier to uniform reversal by the tetragonal structure, in meV per formula unit", "methods_and_checks": ["DFT, from structures that the learned potential PET-MAD proposed. Each semilocal functional has its own relaxations, and any other method is a single point on those of r²SCAN+rVV10. A barrier is its top over the starting state, so it leaves out the larger climb from any lower structure on the way. Barriers have no measured values. The nearest checks against measurements follow, for r²SCAN+rVV10. The steepest slope of a uniform reversal's energy against its polarisation, on the route where it's least, against the coercive fields along c of (111) HfO2 films with Ce, Y or Zr: 7.7 times as large on 5 values (mark 50%). This missed our marks. Films switch by nuclei and moving walls."], "members": [{"member": "n = 0 (Hf32O64)", "r²SCAN+rVV10": 85.6, "r²SCAN": 84.6, "PBEsol": 79.8, "LDA": 78.9, "HSE06": 80.2, "RPA@r²SCAN": 83.9}, {"member": "n = 1 (Hf30SrMoO64)", "note": "Its own record lists a doubt. In r²SCAN the band by the tetragonal structure doubles back, so its top (55.4 meV per formula unit) isn't counted as this route's barrier.", "r²SCAN+rVV10": 57.7, "PBEsol": 54.9, "LDA": 54.9, "HSE06": 45.8}, {"member": "n = 2 (Hf28Sr2Mo2O64)", "r²SCAN+rVV10": 26.9, "r²SCAN": 21.0, "PBEsol": 26.0, "LDA": 31.3, "HSE06": 14.4}], "agreement": {"margin": 2.0, "all methods": {"on_each_member's_sign": {"agree": 3, "disagree": 0}, "on_each_pair's_order": {"agree": 3, "disagree": 0}}, "PBEsol against r²SCAN+rVV10": {"on_each_member's_sign": {"agree": 3, "disagree": 0}, "on_each_pair's_order": {"agree": 3, "disagree": 0}, "mean_difference": -3.17, "mean_absolute_difference_as_percent_of_the_mean_size": 5.6, "mean_absolute_difference_in_changes_between_members_as_percent_of_their_mean_size": 8.3}, "LDA against r²SCAN+rVV10": {"on_each_member's_sign": {"agree": 3, "disagree": 0}, "on_each_pair's_order": {"agree": 3, "disagree": 0}, "mean_difference": -1.7, "mean_absolute_difference_as_percent_of_the_mean_size": 8.2, "mean_absolute_difference_in_changes_between_members_as_percent_of_their_mean_size": 18.9}, "HSE06 against r²SCAN+rVV10": {"on_each_member's_sign": {"agree": 3, "disagree": 0}, "on_each_pair's_order": {"agree": 3, "disagree": 0}, "mean_difference": -9.93, "mean_absolute_difference_as_percent_of_the_mean_size": 17.5, "mean_absolute_difference_in_changes_between_members_as_percent_of_their_mean_size": 12.1}, "r²SCAN against r²SCAN+rVV10": {"on_each_member's_sign": {"agree": 2, "disagree": 0}, "on_each_pair's_order": {"agree": 1, "disagree": 0}, "mean_difference": -3.45, "mean_absolute_difference_as_percent_of_the_mean_size": 6.1, "mean_absolute_difference_in_changes_between_members_as_percent_of_their_mean_size": 8.3}}}, {"quantity": "the barrier to uniform reversal across the cation planes, in meV per formula unit", "methods_and_checks": ["DFT, from structures that the learned potential PET-MAD proposed. Each semilocal functional has its own relaxations, and any other method is a single point on those of r²SCAN+rVV10. A barrier is its top over the starting state, so it leaves out the larger climb from any lower structure on the way. Barriers have no measured values. The nearest checks against measurements follow, for r²SCAN+rVV10. The steepest slope of a uniform reversal's energy against its polarisation, on the route where it's least, against the coercive fields along c of (111) HfO2 films with Ce, Y or Zr: 7.7 times as large on 5 values (mark 50%). This missed our marks. Films switch by nuclei and moving walls."], "members": [{"member": "n = 0 (Hf32O64)", "r²SCAN+rVV10": 167.7, "r²SCAN": 182.0, "PBEsol": 170.5, "LDA": 166.2, "HSE06": 200.1, "RPA@r²SCAN": 180.2}, {"member": "n = 1 (Hf30SrMoO64)", "r²SCAN+rVV10": 154.8, "r²SCAN": 167.8, "PBEsol": 155.0, "LDA": 151.2, "HSE06": 183.1}, {"member": "n = 2 (Hf28Sr2Mo2O64)", "r²SCAN+rVV10": 137.5, "r²SCAN": 149.9, "PBEsol": 138.1, "LDA": 135.5, "HSE06": 164.0}], "agreement": {"margin": 2.0, "all methods": {"on_each_member's_sign": {"agree": 3, "disagree": 0}, "on_each_pair's_order": {"agree": 3, "disagree": 0}}, "r²SCAN against r²SCAN+rVV10": {"on_each_member's_sign": {"agree": 3, "disagree": 0}, "on_each_pair's_order": {"agree": 3, "disagree": 0}, "mean_difference": 13.2, "mean_absolute_difference_as_percent_of_the_mean_size": 8.6, "mean_absolute_difference_in_changes_between_members_as_percent_of_their_mean_size": 6.3}, "PBEsol against r²SCAN+rVV10": {"on_each_member's_sign": {"agree": 3, "disagree": 0}, "on_each_pair's_order": {"agree": 3, "disagree": 0}, "mean_difference": 1.2, "mean_absolute_difference_as_percent_of_the_mean_size": 0.8, "mean_absolute_difference_in_changes_between_members_as_percent_of_their_mean_size": 8.6}, "LDA against r²SCAN+rVV10": {"on_each_member's_sign": {"agree": 3, "disagree": 0}, "on_each_pair's_order": {"agree": 3, "disagree": 0}, "mean_difference": -2.37, "mean_absolute_difference_as_percent_of_the_mean_size": 1.5, "mean_absolute_difference_in_changes_between_members_as_percent_of_their_mean_size": 7.0}, "HSE06 against r²SCAN+rVV10": {"on_each_member's_sign": {"agree": 3, "disagree": 0}, "on_each_pair's_order": {"agree": 3, "disagree": 0}, "mean_difference": 29.1, "mean_absolute_difference_as_percent_of_the_mean_size": 19.0, "mean_absolute_difference_in_changes_between_members_as_percent_of_their_mean_size": 19.5}}}, {"quantity": "the barrier on the lowest free path found, in meV per formula unit", "methods_and_checks": ["DFT, from structures that the learned potential PET-MAD proposed. Each semilocal functional has its own relaxations, and any other method is a single point on those of r²SCAN+rVV10. A barrier is its top over the starting state, so it leaves out the larger climb from any lower structure on the way. On a free path the rows of atoms needn't reverse in step, so its barrier depends on the cell's size. The main method is r²SCAN+rVV10. The other methods have only the saddle that is highest in the main one. Barriers have no measured values. The nearest checks against measurements follow, for r²SCAN+rVV10. The steepest slope of a uniform reversal's energy against its polarisation, on the route where it's least, against the coercive fields along c of (111) HfO2 films with Ce, Y or Zr: 7.7 times as large on 5 values (mark 50%). This missed our marks. Films switch by nuclei and moving walls."], "members": [{"member": "n = 0 (Hf32O64)", "r²SCAN+rVV10": 60.9, "r²SCAN": 65.4, "PBEsol": 60.0, "LDA": 59.7}, {"member": "n = 1 (Hf30SrMoO64)", "note": "Its own record lists a doubt. In r²SCAN and LDA no saddle was found near the free path's top, so it has no value there.", "r²SCAN+rVV10": 39.8, "PBEsol": 37.0, "HSE06": 30.7}, {"member": "n = 2 (Hf28Sr2Mo2O64)", "note": "Its own record lists a doubt. In r²SCAN no saddle was found near the free path's top, so it has no value there. On the free path HSE06 has only a point at the r²SCAN+rVV10 top, and is much lower there. Its own top may lie elsewhere on that path and be higher. The free path's top lies at -0.24 eV a cell in PET-MAD and 0.49 in r²SCAN+rVV10, where an atom has moved 0.28 Å from the path. So the search is a poor guide here, and it wasn't tested that this saddle still joins the two states.", "r²SCAN+rVV10": 15.4, "PBEsol": 14.9, "LDA": 19.1, "HSE06": 1.8}]}, {"quantity": "the polarisation that reverses by the tetragonal structure, in μC/cm²", "methods_and_checks": ["DFT, from structures that the learned potential PET-MAD proposed. Each semilocal functional has its own relaxations, and any other method is a single point on those of r²SCAN+rVV10. The nearest checks against measurements follow, for r²SCAN+rVV10. The polarisation by the tetragonal route, against spontaneous ones inferred from Y-doped HfO2 films: 12% off on 3 values (mark 20%). This met our marks. That polarisation, against √3 times the remanent one of (111) HfO2 films with Ce, Y or Zr: 2.1 times as large on 5 values (mark 20%); the changes are 46% off; 2 of 2 go the right way. This missed our marks. A remanent value counts only the part of a film that is polar and switches."], "members": [{"member": "n = 0 (Hf32O64)", "r²SCAN+rVV10": 53.9, "r²SCAN": 52.2, "PBEsol": 54.4, "LDA": 56.9}, {"member": "n = 1 (Hf30SrMoO64)", "r²SCAN+rVV10": 52.9, "r²SCAN": 50.1, "PBEsol": 53.1, "LDA": 56.2}, {"member": "n = 2 (Hf28Sr2Mo2O64)", "r²SCAN+rVV10": 51.5, "r²SCAN": 48.1, "PBEsol": 51.6, "LDA": 54.9}], "agreement": {"margin": 0.3, "all methods": {"on_each_member's_sign": {"agree": 3, "disagree": 0}, "on_each_pair's_order": {"agree": 3, "disagree": 0}}, "r²SCAN against r²SCAN+rVV10": {"on_each_member's_sign": {"agree": 3, "disagree": 0}, "on_each_pair's_order": {"agree": 3, "disagree": 0}, "mean_difference": -2.63, "mean_absolute_difference_as_percent_of_the_mean_size": 5.0, "mean_absolute_difference_in_changes_between_members_as_percent_of_their_mean_size": 70.8}, "PBEsol against r²SCAN+rVV10": {"on_each_member's_sign": {"agree": 3, "disagree": 0}, "on_each_pair's_order": {"agree": 3, "disagree": 0}, "mean_difference": 0.267, "mean_absolute_difference_as_percent_of_the_mean_size": 0.5, "mean_absolute_difference_in_changes_between_members_as_percent_of_their_mean_size": 16.7}, "LDA against r²SCAN+rVV10": {"on_each_member's_sign": {"agree": 3, "disagree": 0}, "on_each_pair's_order": {"agree": 3, "disagree": 0}, "mean_difference": 3.23, "mean_absolute_difference_as_percent_of_the_mean_size": 6.1, "mean_absolute_difference_in_changes_between_members_as_percent_of_their_mean_size": 16.7}}}, {"quantity": "the polarisation that reverses across the cation planes, in μC/cm²", "methods_and_checks": ["DFT, from structures that the learned potential PET-MAD proposed. Each semilocal functional has its own relaxations, and any other method is a single point on those of r²SCAN+rVV10. The nearest checks against measurements follow, for r²SCAN+rVV10. The polarisation by the tetragonal route, against spontaneous ones inferred from Y-doped HfO2 films: 12% off on 3 values (mark 20%). This met our marks. That polarisation, against √3 times the remanent one of (111) HfO2 films with Ce, Y or Zr: 2.1 times as large on 5 values (mark 20%); the changes are 46% off; 2 of 2 go the right way. This missed our marks. A remanent value counts only the part of a film that is polar and switches."], "members": [{"member": "n = 0 (Hf32O64)", "r²SCAN+rVV10": 68.2, "r²SCAN": 69.3, "PBEsol": 67.7, "LDA": 67.4}, {"member": "n = 1 (Hf30SrMoO64)", "r²SCAN+rVV10": 68.3, "r²SCAN": 70.3, "PBEsol": 68.2, "LDA": 67.4}, {"member": "n = 2 (Hf28Sr2Mo2O64)", "r²SCAN+rVV10": 68.6, "r²SCAN": 71.0, "PBEsol": 68.6, "LDA": 67.7}], "agreement": {"margin": 0.3, "all methods": {"on_each_member's_sign": {"agree": 3, "disagree": 0}, "on_each_pair's_order": {"agree": 0, "disagree": 0, "too_close_to_tell": 3}}, "r²SCAN against r²SCAN+rVV10": {"on_each_member's_sign": {"agree": 3, "disagree": 0}, "on_each_pair's_order": {"agree": 1, "disagree": 0, "too_close_to_tell": 2}, "mean_difference": 1.83, "mean_absolute_difference_as_percent_of_the_mean_size": 2.7, "mean_absolute_difference_in_changes_between_members_as_percent_of_their_mean_size": null}, "PBEsol against r²SCAN+rVV10": {"on_each_member's_sign": {"agree": 3, "disagree": 0}, "on_each_pair's_order": {"agree": 1, "disagree": 0, "too_close_to_tell": 2}, "mean_difference": -0.2, "mean_absolute_difference_as_percent_of_the_mean_size": 0.3, "mean_absolute_difference_in_changes_between_members_as_percent_of_their_mean_size": null}, "LDA against r²SCAN+rVV10": {"on_each_member's_sign": {"agree": 3, "disagree": 0}, "on_each_pair's_order": {"agree": 0, "disagree": 0, "too_close_to_tell": 3}, "mean_difference": -0.867, "mean_absolute_difference_as_percent_of_the_mean_size": 1.3, "mean_absolute_difference_in_changes_between_members_as_percent_of_their_mean_size": null}}}]}